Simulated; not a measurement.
{"formula": "MgSeO3·2H2O", "space_group": "P2_1/c", "property": "refractive index and optical absorption", "method": {"name": "r²SCAN by independent particles, moved to HSE06's gap, without excitons, local fields, phonons or spin–orbit coupling", "program": "dft", "known_error": "In our tests on 54 crystals with direct gaps over 1.2 eV, it missed the refractive index measured below the gap by 3% on average, while Abbe numbers were about a quarter too high, and absorption near the edge was often only half the measured."}, "notes": ["The onsets share the error of HSE06's gap. In our tests on 19 crystals other than halides to which it gave over 6 eV, HSE06 missed the measured gap, mostly an edge of absorption, by 0.65 eV on average, and was usually too narrow.", "Coordinates of k are in the reciprocal axes of the conventional cell.", "The remaining notes are on the crystal's structure and ground state.", "The gap in r²SCAN is typically 20 to 30% too narrow, by our tests."], "values": {"refractive_index_at_long_wavelengths": 1.66, "electronic_permittivity": 2.76, "refractive_index_at_589_nm": 1.68, "refractive_index_at_589_nm_by_polarisation": {"at 17° from c": 1.64, "along b": 1.69, "at 19° from a": 1.71}, "birefringence_at_long_wavelengths": 0.069, "birefringence_at_589_nm": 0.073, "abbe_number": 49, "onset_of_direct_absorption_at_1_per_μm_eV": 6.48, "onset_above_band_gap_eV": 0.1, "onset_of_direct_absorption_at_10_per_μm_eV": 6.59, "direct_absorption_at_589_nm_per_μm": 0, "efficiency_of_an_ideal_solar_cell_0.5_μm_thick_by_direct_absorption_percent": 0.0}, "structure": {"cell": {"a": 6.476, "b": 8.741, "c": 9.217, "beta": 125.24}, "sites": [["Mg", "4e", 0.1669, 0.1384, 0.0166], ["H", "4e", 0.0764, 0.1291, 0.6416], ["H", "4e", 0.298, 0.0688, 0.6294], ["H", "4e", 0.3137, -0.017, 0.2998], ["H", "4e", 0.435, 0.147, 0.3742], ["Se", "4e", 0.2336, 0.6538, 0.337], ["O", "4e", 0.0908, 0.6715, 0.7632], ["O", "4e", 0.136, 0.5942, 0.4652], ["O", "4e", 0.1607, 0.1422, 0.5818], ["O", "4e", 0.4116, 0.0645, 0.292], ["O", "4e", 0.4622, 0.2014, 0.0044]], "relaxed_in": "r²SCAN", "starting_structure": "a measured one from the Crystallography Open Database"}, "ground_state": {"method": "r²SCAN", "program": "dft", "energy_above_hull_meV_per_atom": 0, "magnetic_order": "none"}, "notes_on_the_results": {"notes": ["Every transition is moved up by 1.04 eV, which makes the least direct gap 6.48 eV, as in HSE06. The band gap in HSE06 is 6.37 eV, and without phonons nothing is absorbed between the two.", "The transition across r²SCAN's least direct gap, at the zone-boundary point k = (0.5, 0, 0), is weak: its Kane energy 2|p|²/m is 0.82 eV, as a mean over polarisations. That is summed over the 3 transitions within about 0.03 eV of the lowest. The first transition at that point whose mean Kane energy is 1 eV or more lies 0.22 eV higher.", "The polarisations' onsets lie close together: their spread, from where one reaches 1 per μm to where all do, is 0.07 eV.", "Up to 13 eV, the mean ε₂, smoothed, has peaks of 2.8 at 7.2 eV, 2.8 at 7.6 eV, 2.3 at 9.3 eV and 2.7 at 12.1 eV."]}, "run_times": {"this_property": ["HSE06 single point with band energies (44 atoms, 16 k-points, bands at 4 k-points): 44 s on 16 vCPUs (AMD EPYC).", "r²SCAN single point with independent-particle optics, 2 runs (44 atoms, 40 k-points): 20 s (1 k-point for the optics, 71 empty bands) and 5.9 min (105 empty bands) on 16 vCPUs (AMD EPYC).", "Together these used 1.9 vCPU-hours."]}}